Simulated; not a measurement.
{"formula": "CaAu2Ge", "space_group": "Cmcm", "property": "electric field gradients and quadrupole couplings", "method": {"name": "r²SCAN", "program": "dft", "known_error": "These runs use's own PAW data, which differ from the ground state's."}, "notes": ["The gradients are for atoms at rest. Vzz is the tensor's principal value of largest size. A coupling is the size of eQVzz/h, for the isotope's tabulated quadrupole moment Q (Stone, IAEA, INDC(NDS)-0833, 2021).", "Spin–orbit coupling is left out, which can move the gradients at and beside Au. In our tests it moved some heavy elements' by next to nothing, and Bi's in Bi₂Se₃ by over half."], "caution": "Some of these results are doubtful; see the notes after them.", "structure": {"cell": {"a": 4.301, "b": 10.409, "c": 7.204}, "sites": [["Ca", "4c", 0, 0.0589, 0.25], ["Au", "8f", 0, 0.3647, 0.0524], ["Ge", "4c", 0, 0.7705, 0.25]], "relaxed_in": "r²SCAN", "starting_structure": "a calculated one from the Alexandria database"}, "values": {"sites": {"Ca": {"Vzz_1e21_V_per_m2": -1.35, "asymmetry": 0.37, "isotope": "43Ca", "quadrupole_coupling_size_MHz": 1.33, "highest_NQR_line_MHz": 0.281}, "Au": {"Vzz_1e21_V_per_m2": -14.9, "asymmetry": 0.31, "Vzz_axis": "along c (towards a neighbouring Au)", "isotope": "197Au", "quadrupole_coupling_size_MHz": 197, "highest_NQR_line_MHz": 99.9}, "Ge": {"Vzz_1e21_V_per_m2": 3.34, "asymmetry": 0.79, "isotope": "73Ge", "quadrupole_coupling_size_MHz": 15.8, "highest_NQR_line_MHz": 2.5}}}, "ground_state": {"method": "r²SCAN", "program": "dft", "energy_above_hull_meV_per_atom": 47, "magnetic_order": "none"}, "notes_on_the_results": {"notes": ["By Löwdin's projections in the DFT code, Au's d orbitals hold 9.64 electrons, and dxy + dx²−y² − (dxz + dyz)/2 − dz² is +0.06, with z along the axis of Vzz. These counts move charge from anions to cations, so they compare only between sites with like neighbours, and to about 0.03 electron. A positive imbalance makes Vzz more positive, but uneven p orbitals, which aren't counted, often outweigh it.", "The gradient at Au is less sure than the known error says. Those of linear gold(I) were 11 to 38% too small, and those of square-planar gold(III) up to 1.9 mm/s off, most of all where the measured one is near zero.", "At Ca and Ge, a coarser mesh of k-points may change the gradient by up to a quarter, or by 0.04 × 10²¹ V/m² where it is small.", "The remaining notes are on the crystal's structure and ground state.", "Another structure of this formula, one from Alexandria in space group Pnma, lies 10 meV per atom below the crystal."]}, "run_times": {"this_property": ["r²SCAN single point with electric field gradients (8 atoms, 2,520 k-points): 67 s on 4 vCPUs (Intel Xeon).", "r²SCAN single point with electric field gradients on a coarser k-mesh as a check (8 atoms, 1,344 k-points): 1.7 min on 4 vCPUs (Intel Xeon).", "r²SCAN single point (8 atoms, 576 k-points): 35 s on 4 vCPUs (AMD EPYC).", "Together these used 14 vCPU-minutes."]}}